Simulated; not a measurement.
{"formula": "CdZnSe2", "space_group": "R3m", "property": "point defect", "of": {"defect": "In on Cd's site"}, "method": {"name": "HSE06 supercell at one k-point, with the atoms held where r²SCAN+rVV10 left them after a search in PBEsol, and corrected for its size", "program": "VASP 6.6.1, with our DFT code for the band gap and the permittivities, and pydefect 0.10.1 for the correction"}, "notes": ["Charges from +1 to −1 were calculated, in a supercell of 48 atoms whose images lie 11.0 Å apart. There, at one mean-value k-point, away from Γ, VASP relaxed eleven defect structures with PBEsol, and then, with r²SCAN+rVV10, the best at each charge that the defect held. A relaxation stops, often at its first step in the second functional, once it is predicted to gain under 4 meV more in the first or 8 meV in the second, and that gain is counted. One that runs out of steps may have up to 50 meV left. The size correction (after Kumagai and Oba) uses a static permittivity of 9.6 to 10.0 by axis.", "Only the nearest neighbours are listed, so longer bonds may be left out.", "A shallow level's depth isn't the hybrid's own, since the model takes its mass and permittivity from the study in r²SCAN.", "The remaining notes are on the crystal's structure and ground state.", "The gap in r²SCAN+rVV10 is typically 20 to 30% too narrow, by our tests."], "structure": {"cell": {"a": 4.135, "c": 20.51}, "sites": [["Cd", "3a", 0, 0, 0], ["Zn", "3a", 0, 0, 0.4974], ["Se", "3a", 0, 0, 0.1282], ["Se", "3a", 0, 0, 0.6161]], "relaxed_in": "r²SCAN+rVV10", "starting_structure": "a calculated one from the Materials Project"}, "values": {"host_band_gap_eV": 1.73, "stable_charges": [1, 0], "transition_levels": [{"charges": "+1/0", "above_valence_band_eV": 1.71, "below_conduction_band_eV": 0.02, "kind": "shallow donor"}]}, "ground_state": {"method": "r²SCAN+rVV10", "program": "our DFT code", "energy_above_hull_meV_per_atom": 27, "magnetic_order": "none"}, "notes_on_the_results": {"notes": ["VASP then ran HSE06 on two of the defect's structures and on the perfect cell, with the atoms held. Those are the states that were stable in r²SCAN or might become so, and the hybrid hasn't tested any other charge. The valence-band top is the perfect cell's highest level, moved by r²SCAN's step from its k-point to the true top, and the gap of 1.7 eV is HSE06's by our DFT code.", "As the Fermi level rises through the gap, the defect's charge goes from +1 to 0. (+1/0) is shallow: no deeper state of its electron was found, and a hydrogen-like model with a calculated band mass of 0.12 free-electron masses binds it by roughly 0.017 eV. No negative state was found to be stable in the gap.", "Counting from the valence-band top, the study from r²SCAN+rVV10's energies, in the same gap, has (+1/0) shallow, about 0.017 eV from the conduction-band bottom by a hydrogen-like model.", "At a charge of +1, it has 4 Se at 2.55 to 2.61 Å, where Cd had 4 Se at 2.60 to 2.63 Å.", "The remaining notes are on the crystal's structure and ground state.", "Another structure of this formula, one built by analogy in space group I-42d, lies 23 meV per atom below the crystal."], "on_the_method": {"known_error": "Twenty donors' levels were 0.13 eV from measured ones on average, but the eight deeper than 0.1 eV were 0.3 off and the worst 1.2."}}, "run_times": {"this_property": ["Our DFT code, r²SCAN single point, 2 runs (4 atoms): 5 s (108 k-points) and 7 s (392 k-points) on 4 vCPUs (AMD EPYC).", "Our DFT code, r²SCAN single point with band energies, 2 runs (4 atoms, 108 k-points): 4 s (bands at 3 k-points) and 7 s (bands at 68 k-points) on 4 vCPUs (AMD EPYC).", "Our DFT code, HSE06 single point (4 atoms, 196 k-points): 29 s on 16 vCPUs (Intel Xeon).", "Our DFT code, r²SCAN single point with band energies (4 atoms, 196 k-points, bands at 4 k-points): 8 s on 4 vCPUs (Intel Xeon).", "Our DFT code, r²SCAN DFPT Γ-point phonons, permittivity and Born charges with their ground state (4 atoms, 256 k-points, 864-point k-mesh for the density and further k-points of its own for the field's response): 17 s on 16 vCPUs (AMD EPYC).", "pydefect, finite-size charge corrections, 11 runs: 2 to 3 s each on 4 vCPUs (AMD EPYC), summing to 27 s.", "Its runs, timed or not, include those on the perfect crystal, and the semilocal search for the defect's structures."]}}